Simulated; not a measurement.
{"formula": "Rb2ZnSnTe4", "space_group": "I-42m", "property": "effective masses", "method": {"name": "r²SCAN+rVV10 without spin–orbit coupling or phonons, as the bare bands' conductivity masses, averaged over each edge's carriers at 300 K", "program": "The DFT code and BoltzTraP2 26.3.1", "known_error": "In our tests against HSE06 with spin–orbit coupling, r²SCAN's mean masses were 8% off for the electrons of 12 semiconductors and 13% off for the holes of nine, which were mostly too light."}, "notes": ["A carrier's mass is the harmonic mean over directions.", "The distance to the next band is the least at one k-point, among the states within 0.1 eV of the edge.", "Spin–orbit coupling on its heavy atoms can change the masses markedly.", "Coordinates of k are in the reciprocal axes of the conventional cell.", "The remaining notes are on the crystal's structure and ground state.", "Without spin–orbit coupling, a narrow gap in r²SCAN+rVV10 of a compound of Sb, Te, Hg or Tl can be too wide as well as too narrow.", "With spin–orbit coupling a gap in r²SCAN+rVV10 is usually too narrow, so it needn't be nearer the real one than the gap without."], "caution": "Some of these results are doubtful; see the notes after them.", "structure": {"cell": {"a": 8.793, "c": 7.169}, "sites": [["Rb", "4c", 0, 0.5, 0], ["Zn", "2a", 0, 0, 0], ["Sn", "2b", 0, 0, 0.5], ["Te", "8i", 0.1666, 0.1666, 0.2434]], "relaxed_in": "r²SCAN+rVV10", "starting_structure": "a calculated one, made by putting other elements into a structure from the Materials Project or the Crystallography Open Database and relaxing it with the learned potential PET-OMat"}, "values": {"electron_mass_mₑ": 0.36, "electron_masses_by_direction_mₑ": {"in the ab plane": 0.35, "along c": 0.38}, "electron_density_of_states_mass_mₑ": 0.34, "effective_density_of_conduction_states_at_300_K_per_cm3": 5.1e+18, "conduction_bottom_at": "zone-boundary point k = (1, 0, 0)", "distance_to_the_next_conduction_band_eV": 2.26, "hole_mass_mₑ": 0.81, "hole_masses_by_direction_mₑ": {"in the ab plane": 0.75, "along c": 0.96}, "hole_density_of_states_mass_mₑ": 2.6, "effective_density_of_valence_states_at_300_K_per_cm3": 1.1e+20, "valence_top_at": "near k = (0.17, 0.17, 0)", "distance_to_the_next_valence_band_eV": 0.0}, "ground_state": {"method": "r²SCAN+rVV10", "program": "dft", "energy_above_hull_meV_per_atom": 0, "magnetic_order": "none"}, "notes_on_the_results": {"notes": ["With spin–orbit coupling the valence top is at Γ, so the holes' masses may differ from these."]}, "run_times": {"this_property": ["r²SCAN+rVV10 single point with band energies, 2 runs (8 atoms, 32 k-points): 11 s (bands at 1 k-point) and 16 s (bands at 27 k-points) on 4 vCPUs (Intel Xeon).", "r²SCAN+rVV10 single point with band energies, 5 runs (8 atoms, 32 k-points): from 14 s (bands at 249 k-points) to 34 s (bands at 320 k-points) on 16 vCPUs, summing to 2.1 min.", "BoltzTraP2, band interpolation and Boltzmann transport (8 atoms, 4 bands, 621 irreducible k-points): 11 s on 4 vCPUs (AMD EPYC).", "Together these used 37 vCPU-minutes."]}}